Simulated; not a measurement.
{"material": "amorphous Ge₂₅Sb₁₆Se₅₉", "nominal_atomic_percent": {"Ge": 25.0, "Sb": 16.0, "Se": 59.0}, "how_its_cells_were_made": "A learned potential (a NEP) cooled 6 melts of about 100 atoms (starting temperature 1200 K) at 0.7 K/ps, under 0.3 GPa, and another, PET-MAD, annealed them. VASP, in r²SCAN+rVV10 without spin, then relaxed each glass's atoms and volume at 0 K. The melts were cooled under a load, which was chosen to bring six trial glasses near their measured densities. So fast a quench leaves more disorder than a real glass has, and the composition may really crystallise or unmix.", "cell": "Number 2 of 6. One cell's values scatter about the glass's.", "atoms_in_the_cell": {"Ge": 25, "Sb": 16, "Se": 59}, "structure": {"method": "A learned potential's quench, last relaxed in r²SCAN+rVV10 by our DFT code.", "cubic_cell_side_angstrom": 14.321, "positions_angstrom": {"Ge": [[4.81, 7.4, 6.86], [0.57, 12.76, 12.67], [5.18, 10.09, 0.31], [5.79, 13.99, 6.39], [12.68, 0.04, 10.26], [6.64, 10.39, 5.67], [10.18, 8.76, 9.8], [2.22, 11.9, 1.59], [14.1, 6.33, 0.27], [12.66, 11.82, 2.75], [2.59, 0.27, 3.96], [2.55, 7.98, 14.21], [2.36, 1.0, 0.22], [4.24, 6.29, 11.23], [10.22, 12.81, 0.24], [9.72, 10.76, 3.86], [8.75, 3.76, 1.44], [7.02, 10.2, 9.03], [2.17, 12.91, 9.05], [6.47, 6.35, 0.79], [2.05, 4.16, 12.97], [7.98, 5.9, 11.1], [5.44, 2.96, 2.26], [13.65, 9.74, 9.88], [8.22, 2.73, 6.89]], "Sb": [[3.91, 2.81, 5.91], [11.33, 3.08, 8.53], [4.37, 11.46, 6.71], [7.53, 5.42, 4.44], [8.87, 6.69, 8.68], [12.37, 8.25, 3.48], [6.81, 0.71, 13.63], [10.46, 0.88, 2.91], [0.29, 5.32, 10.11], [0.12, 4.8, 3.29], [8.27, 0.33, 10.25], [13.55, 13.34, 7.1], [2.75, 5.0, 7.44], [11.71, 5.83, 12.24], [13.87, 6.91, 6.64], [8.4, 9.49, 13.5]], "Se": [[0.69, 7.36, 12.63], [10.14, 3.74, 6.03], [11.81, 6.73, 0.46], [12.26, 13.96, 1.42], [6.91, 8.81, 1.45], [6.14, 8.17, 4.93], [6.04, 4.59, 10.81], [6.28, 7.94, 8.93], [7.5, 11.63, 3.84], [3.77, 2.36, 13.31], [3.19, 9.17, 7.02], [10.0, 8.57, 4.71], [3.99, 9.39, 12.76], [0.43, 0.47, 9.06], [11.33, 13.62, 8.43], [6.45, 4.31, 6.69], [0.95, 7.03, 2.24], [0.01, 3.99, 0.53], [11.19, 12.43, 4.74], [13.92, 9.19, 5.3], [6.84, 3.37, 0.0], [9.46, 4.6, 12.44], [4.73, 1.33, 7.85], [1.61, 1.34, 5.81], [3.85, 10.33, 2.27], [1.31, 12.58, 3.69], [3.68, 13.41, 0.52], [10.54, 10.59, 1.62], [6.94, 7.57, 12.46], [11.77, 9.59, 8.28], [12.74, 12.42, 11.66], [1.83, 1.88, 2.36], [0.46, 11.15, 0.16], [12.15, 5.74, 4.23], [2.43, 12.24, 11.37], [0.25, 4.06, 7.81], [6.73, 11.56, 13.54], [11.96, 2.03, 11.18], [2.73, 4.32, 10.38], [11.46, 5.61, 9.16], [5.94, 0.8, 11.13], [0.33, 0.7, 13.34], [8.75, 2.86, 9.3], [0.48, 11.22, 8.04], [8.43, 10.64, 7.21], [1.76, 6.2, 5.3], [3.79, 5.78, 13.77], [8.11, 0.49, 6.19], [8.53, 13.94, 1.73], [7.79, 2.84, 3.46], [11.2, 8.37, 11.92], [4.95, 0.02, 4.0], [8.74, 10.54, 10.69], [5.23, 5.38, 3.11], [9.21, 0.77, 12.64], [5.28, 11.75, 9.19], [8.83, 6.09, 1.75], [0.89, 7.63, 8.94], [10.83, 2.79, 1.09]]}}, "density": {"method": "The volume that VASP's r²SCAN+rVV10 gave after the learned potential's quench.", "known_error": "It was about 4% under the measured density in 32 chalcogenide glasses and films.", "g_per_cm3": 4.76}, "thermal_conductivity": {"method": "Calculated by the harmonic theory of Allen and Feldman, in r²SCAN+rVV10 without spin, by our plane-wave PAW DFT code. That relaxed the cell's atoms again at its volume, to 0.003 eV/Å, and found its force constants by perturbation theory, at 300 eV and Γ. They were interpolated to 4×4×4 wavevectors, with the long-ranged forces of the Born charges. A mode's diffusivity sums its couplings to the others by the heat flux, and we gave that sum's delta function a Gaussian's standard deviation of 0.38 meV, which is four spacings of the lower half of the modes. The modes have Bose–Einstein statistics, and the structure is frozen at every temperature. Anharmonicity, the long free paths of sound waves, any electrons' heat and a film's interfaces are left out.", "known_error": "It usually reads low, and it failed its check on changes. For about 35 chalcogenide glasses and films at room temperature, it gave a median of about 0.75 of the measured value, and 0.6 to 1.15 for eight in ten. Most bulk selenides read about 0.7, as did Ge₂Sb₂Te₅, the best-measured film, while one laboratory's films and two Te-rich glasses mostly read high. It followed the changes among bulk Ge–Ga–Se glasses, but among like tellurides it did worse than assuming none. Other temperatures are unchecked, and many such glasses soften or crystallise below 600 K.", "at_300_k_w_per_m_k": 0.162, "along_x_y_and_z_at_300_k_w_per_m_k": [0.158, 0.151, 0.178], "by_temperature_w_per_m_k": {"100 K": 0.145, "150 K": 0.155, "200 K": 0.159, "250 K": 0.161, "300 K": 0.162, "400 K": 0.164, "500 K": 0.164, "600 K": 0.164}}, "dielectric_response": {"method": "Perturbation theory in r²SCAN+rVV10 by our DFT code, on one shifted k-point, with the ions' part from the harmonic modes at Γ. One soft mode can dominate that part in a cell.", "known_error": "These weren't checked against measurements, and defect levels in a quenched cell's gap can inflate them. In 99 chalcogenide cells the electronic constant was a median 6% above that of a method in VASP, and the static one 9%. In this cell, the program warned that the k-points may be too few for this response.", "electronic_dielectric_constant": 10.0, "static_dielectric_constant": 26.3, "mean_born_charges_e": {"Ge": 2.36, "Sb": 3.21, "Se": -1.87}}, "run_times": ["r²SCAN+rVV10 relaxation, perturbation theory with a field and Allen–Feldman sums in our DFT code (100 atoms): 911 s on 16 vCPUs (AMD EPYC)."]}